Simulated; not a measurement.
{"material": "amorphous Al₃O₃N", "defect": "interstitial Li", "method": "These results are calculated by density functional theory, in the hybrid HSE06 unless a key names another functional. The film is modelled by 6 periodic cells, with no surface, which were chosen from 12 for a low energy and a wide gap. First the learned potential PET-MAD-S 1.6 quenched them from the melt at about 60 K/ps, with springs to keep hot anions from pairing. r²SCAN then aged each by keeping whichever of over 100 local disturbances lowered it, and r²SCAN+rVV10 relaxed it to zero stress. Plain r²SCAN then relaxed its atoms once more. Each site is a random hollow of a cell. The film only relaxes about the defect, and isn't melted or annealed with it, so an impurity that was there during growth may be bonded otherwise. The search can move the defect by a bond or more, and to another place at each charge. Our plane-wave PAW DFT code relaxed each charge at fixed volume and spin, first in r²SCAN (500 eV) from distorted starts and from the neighbouring charges' structures, and then in HSE06 (450 eV) from the best of those, at the k-point (¼, ¼, ¼), with Γ too for the band edges. Spin–orbit coupling and zero-point motion are left out. Charged cells have Kumagai and Oba's correction, and vertical levels that of Gake et al., both in our own code, with the film's dielectric constants from perturbation theory in r²SCAN, at Γ in one to three of its cells.", "known_error": "In our tests, mostly on vacancies, H and main-group guests in oxides and nitrides, a site's thermodynamic level in HSE06 moved by 0.05 eV in VASP at the same structures (root mean square), by 0.2 in a cell four times as large, and by 0.2 with 60% more starts, which moved a mean of six sites by 0.1. Most hardly moved, and a few by 1 eV or more. Those starts moved HSE06's vertical levels by 0.4 eV, and formation energies in both HSE06 and r²SCAN by 0.2, apart from two sites in Si₃N₄. Where we compared them, HSE06's gaps of such cells lay from about 1.5 eV under measured ones (SiO₂ and AlN) to about 1 over (Nb₂O₅), so whether a level near an edge is in a real film's gap isn't settled.", "check_against_measurements": "We found no measured level of an identified defect in an amorphous nitride. In HSE06, eleven vertical levels in amorphous oxides were 0.9 eV from measured absorption, photoemission and detrapping energies (root mean square), which misses our bar of 0.6, though an absorption also has the attraction that these leave out. The error in a change was 1.2 eV, against 2.1 for predicting none. HSE06's thermodynamic levels in two silicate glasses failed against redox potentials in melts: under 80% of pairs were in order, and changes were worse than predicting none. A melt compensates each charge and these cells don't, and the errors follow the defect's charge, by about 1 eV for each unit.", "definitions": "A level is the Fermi level at which two relaxed charges are equal in energy, whatever barrier lies between them. A vertical level keeps the atoms of its first charge, and has no attraction between electron and hole. Each method's edges are its own highest filled and lowest empty levels of the same cell with nothing added. They can be tail states, and they and the film's own traps can lie on the miscoordinated atoms that a fast quench leaves. U is the level at which a charge gains an electron less that at which it loses one. It is given only at sites where every carrier is on or beside the defect, and the spin on the Li changes in both steps with no bond between anions made or broken, so its mean needn't be the difference of the mean levels. A carrier counts as spread if under about half of it lies in a sphere of 15 atoms' volume. So small a cell can't hold a shallow, hydrogen-like state. A state with no unpaired electron is spin-restricted. Each method has its own state of each charge, which is the lowest that it found, except that one with a spread carrier has to be 0.7 eV lower to count, and one with a carrier trapped elsewhere 0.5 eV. Charges that weren't tried can be lower, as the film itself can trap further carriers. A bond is any contact within 0.45 Å of the covalent radii's sum that no third atom bridges at over 80°. Formation energies have the Fermi level at the method's own valence edge, and exchange atoms with bcc Li. They leave out what the glass itself gained, where undoing the defect shows a gain. If the Li held all the change, its formal valence would be the charge. An atom's spin or share is that in its Voronoi cell.", "charges_tried": ["+1", "0"], "site": "2 of 6", "place_angstrom": [3.14, 3.68, 5.88], "the_host_cells_atoms_by_number_of_bonds_in_r2scan": {"Al": {"4": 33, "5": 14, "6": 1}, "N": {"4": 16}, "O": {"2": 1, "3": 46, "4": 1}}, "structure_before_relaxing_made_from_the_r2scan_host": {"lattice_angstrom": [[10.83, -0.021, -0.147], [-0.018, 10.621, 0.015], [-0.146, 0.015, 10.441]], "positions_angstrom": {"Al1": [10.69, 5.09, 6.1], "Al2": [5.33, 10.4, 3.78], "Al3": [3.83, 0.73, 1.38], "Al4": [0.95, 2.64, 6.53], "Al5": [10.08, 8.61, 6.7], "Al6": [8.13, 3.46, 7.27], "Al7": [7.91, 5.09, 4.01], "Al8": [6.47, 2.72, 2.48], "Al9": [2.58, 6.71, 5.22], "Al10": [0.28, -0.1, 8.35], "Al11": [0.52, 5.83, 0.44], "Al12": [1.4, 1.16, 0.45], "Al13": [2.4, 9.8, 6.02], "Al14": [5.52, 9.74, 6.76], "Al15": [6.26, 5.84, 8.37], "Al16": [10.57, 10.01, 4.4], "Al17": [7.61, 9.39, 5.25], "Al18": [5.13, 4.28, 5.08], "Al19": [6.81, 8.02, 2.64], "Al20": [9.78, 3.62, 1.84], "Al21": [5.9, 6.08, 0.78], "Al22": [2.0, 3.89, 9.03], "Al23": [5.61, 6.8, 5.37], "Al24": [7.56, 3.8, 10.16], "Al25": [9.07, 10.27, 0.11], "Al26": [6.55, 1.73, 5.51], "Al27": [9.34, 2.59, 4.32], "Al28": [3.84, 0.28, 8.81], "Al29": [3.45, 6.28, -0.08], "Al30": [4.07, 6.45, 3.14], "Al31": [4.03, 7.61, 7.81], "Al32": [8.48, 0.0, 2.88], "Al33": [1.47, 7.63, 7.89], "Al34": [8.14, 0.36, 7.85], "Al35": [9.42, 7.2, 4.07], "Al36": [9.36, 6.21, 8.26], "Al37": [2.45, 9.14, 3.05], "Al38": [1.61, 2.55, 3.37], "Al39": [6.6, 0.96, -0.03], "Al40": [2.16, 9.0, 0.1], "Al41": [8.26, 7.08, 0.03], "Al42": [3.68, 1.49, 5.9], "Al43": [1.11, 5.94, 3.24], "Al44": [5.14, 3.01, 8.13], "Al45": [5.31, 8.86, -0.07], "Al46": [10.78, 8.47, 1.59], "Al47": [10.2, 2.21, 9.25], "Al48": [3.98, 3.88, 2.24], "N49": [4.31, 5.56, 1.53], "N50": [4.08, 5.74, 4.91], "N51": [10.48, 0.5, 9.99], "N52": [4.77, 9.23, 8.45], "N53": [2.74, 0.24, 10.27], "N54": [6.61, 7.81, 0.82], "N55": [2.71, 8.03, 6.5], "N56": [2.49, 7.31, 3.38], "N57": [9.31, 8.7, 5.09], "N58": [7.06, 0.17, 6.4], "N59": [6.74, 4.03, 8.42], "N60": [4.36, 10.44, 5.41], "N61": [8.26, 3.55, 3.0], "N62": [5.06, 2.73, 6.18], "N63": [-0.16, 6.99, 7.38], "N64": [7.04, 9.61, 3.5], "O65": [1.22, 4.16, 7.43], "O66": [0.57, 9.86, 6.54], "O67": [10.7, 7.27, 2.91], "O68": [7.95, 6.73, 3.15], "O69": [5.43, 3.91, 3.37], "O70": [5.04, 6.16, 9.61], "O71": [2.9, 0.61, 7.28], "O72": [1.05, 7.47, 0.61], "O73": [1.55, 9.93, 4.37], "O74": [9.31, 0.78, 4.34], "O75": [8.66, 2.04, 8.21], "O76": [3.65, 3.57, 8.73], "O77": [5.44, 7.45, 3.58], "O78": [5.31, 1.39, 8.89], "O79": [1.87, 5.15, 10.28], "O80": [1.11, 5.73, 5.05], "O81": [7.54, -0.07, 9.43], "O82": [1.16, 2.73, -0.46], "O83": [10.95, 5.01, 1.82], "O84": [4.59, 2.29, 1.76], "O85": [6.26, 1.41, 3.76], "O86": [10.7, 2.56, 2.94], "O87": [9.31, 8.52, 0.47], "O88": [3.93, 10.11, 2.73], "O89": [5.23, 6.51, 7.14], "O90": [6.66, 5.3, 5.25], "O91": [7.48, 5.35, 0.52], "O92": [7.72, 6.85, 8.64], "O93": [2.14, 1.5, 2.04], "O94": [9.98, 9.72, 2.68], "O95": [10.52, 3.32, 5.43], "O96": [9.37, 5.64, 4.89], "O97": [2.41, 4.09, 3.03], "O98": [6.35, 8.34, 5.93], "O99": [9.41, 3.28, 0.08], "O100": [9.66, 6.06, 9.97], "O101": [9.35, 4.68, 7.42], "O102": [9.41, 9.77, 7.85], "O103": [1.44, 9.54, 1.67], "O104": [2.12, 2.13, 5.17], "O105": [2.76, 6.8, 8.72], "O106": [6.78, 2.63, 0.64], "O107": [5.39, 10.5, 0.67], "O108": [8.13, 0.56, 1.3], "O109": [7.92, 2.83, 5.64], "O110": [3.71, 8.1, 0.36], "O111": [0.3, 1.59, 7.77], "O112": [1.25, 9.09, 8.89], "Li113": [3.14, 3.68, 5.88]}}, "gap_in_hse06_ev": 4.77, "gap_in_r2scan_ev": 3.84, "levels": [{"charges": "+1/0", "above_valence_edge_in_hse06_ev": 4.79, "below_conduction_edge_in_hse06_ev": -0.02, "above_valence_edge_in_r2scan_ev": 4.02, "notes_on_hse06": ["Here it lies above the conduction edge, so charge 0 is at best metastable.", "Here a carrier lies mainly on the film's atoms beyond the defect's first neighbours at charge 0, in a trap that the film has anyway or that the defect made."]}], "states_in_hse06": [{"charge": "+1", "unpaired_electrons": 0, "lowest_of_the_charges_tried_at_fermi_levels": "throughout the gap", "formation_energy_in_r2scan_ev": -3.6, "correction_included_in_hse06_ev": 0.28, "bonds_of_the_added_Li": "O at 1.90, O at 1.94, N at 2.05, O at 2.15 Å", "unpaired_electrons_tried_in_either_method": [0], "starts": {"HSE06": 1, "r²SCAN": 7}, "largest_force_ev_per_angstrom": 0.014, "relaxed_positions_of_atoms_that_moved_over_0.15_angstrom": {"Al43": [1.03, 6.11, 3.25], "O97": [2.57, 3.91, 3.16], "Li113": [2.52, 4.29, 5.02]}}, {"charge": "0", "unpaired_electrons": 1, "carriers": "some trapped elsewhere in the film", "formation_energy_in_r2scan_ev": 0.42, "bonds_of_the_added_Li": "O at 1.93, O at 1.95, N at 2.05, O at 2.15 Å", "atoms_with_most_spin": [{"atom": "Al42", "spin": 0.25, "from_the_added_atom_angstrom": 3.1, "bonds": "O at 1.90, O at 1.91, N at 1.91, N at 1.92 Å"}], "unpaired_electrons_tried_in_either_method": [1], "starts": {"HSE06": 3, "r²SCAN": 14}, "largest_force_ev_per_angstrom": 0.027, "relaxed_positions_of_atoms_that_moved_over_0.15_angstrom": {"Al42": [3.72, 1.55, 5.72], "O69": [5.56, 3.97, 3.3], "Li113": [2.53, 4.28, 5.01]}}]}